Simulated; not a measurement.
{"formula": "ScFePt6", "space_group": "P4/mmm", "property": "magnetic ground state among collinear orders", "method": {"name": "r²SCAN", "program": "dft", "known_error": "On metals of V to Ni other than oxides and halides in our tests, it told rightly whether a magnet has a net moment or is an antiferromagnet in 82 of 96, made strong magnets' net moments 14% too large on average, and gave moments to 13 of 22 that have no magnetic order. Its competing phases and elements may have used any of our builds. Put on one zero, their energies agreed within 0.13 meV per atom in nine of ten, but about one magnetic run in fifty ended in another state."}, "notes": ["The moments are spins alone, and a site's is that within a sphere whose radius is about 0.4 of its atom's shortest bond.", "A label such as Pt1 counts that element's sites, in the structure's order.", "The values with spin–orbit coupling rest on a further run, with no atom moved and the spins started along c. All the others leave it out.", "Moments that are too large can reverse the polarisation's sign, as they do in iron.", "r²SCAN puts the magnetic metals Cr, Fe and Co too low in energy beside many of their compounds, so one that has been made can seem unstable, most of all where that element is among its competing phases.", "In our tests r²SCAN made most magnetic metals' net moments too large, a few by over half. A weak moment can be several times too large, and even a large one may not be real."], "caution": "Some of these results are doubtful; see the notes after them.", "values": {"magnetic_order": "ferromagnetic", "kind_of_order_is_decided_in_this_method": true, "net_moment_μB_per_formula_unit": 5.18, "magnetisation_T": 0.5, "site_moments_μB": {"Fe": 3.64, "Pt1": 0.18, "Pt2": 0.35, "Pt3": 0.28}, "spin_polarisation_at_fermi_level_percent": -1, "with_spin_orbit": {"sizes_of_spin_moments_μB": {"Fe": 3.62, "Pt": {"from": 0.16, "to": 0.34}}, "net_spin_moment_μB_per_formula_unit": 5.05}, "without_it_on_the_same_k_points": {"sizes_of_spin_moments_μB": {"Fe": 3.63, "Pt": {"from": 0.18, "to": 0.37}}, "net_spin_moment_μB_per_formula_unit": 5.16}, "list_of_orders": [{"order": "spins opposed in all of the Fe–Fe pairs at 3.94 Å and none at 7.86 Å", "energy_meV_per_magnetic_atom": -0.9}, {"order": "parallel spins", "energy_meV_per_magnetic_atom": 0}, {"order": "spins opposed in all of the Fe–Fe pairs at 3.94 Å and half at 7.86 Å", "energy_meV_per_magnetic_atom": 1.9}, {"order": "spins opposed in half of the Fe–Fe pairs at 3.94 Å and none at 7.86 Å", "energy_meV_per_magnetic_atom": 3.1}]}, "structure": {"cell": {"a": 3.938, "c": 7.858}, "sites": [["Sc", "1a", 0, 0, 0], ["Fe", "1b", 0, 0, 0.5], ["Pt", "1c", 0.5, 0.5, 0], ["Pt", "1d", 0.5, 0.5, 0.5], ["Pt", "4i", 0, 0.5, 0.2577]], "relaxed_in": "r²SCAN", "starting_structure": "a calculated one from the Alexandria database"}, "ground_state": {"method": "r²SCAN", "program": "dft", "energy_above_hull_meV_per_atom": 5}, "notes_on_the_results": {"notes": ["By their coarse meshes of k-points, the list's energies can be several meV off.", "The polarisation is averaged over about 0.1 eV, and is negative since it favours the minority spin.", "This is the lowest state found from nine collinear starts. The list's distances and energies, per Fe, are from rougher runs with fewer k-points, on the structure relaxed from parallel spins. With the two compared states relaxed and with the full k-points, the best other state (spins opposed in half of the pairs at 3.94 Å and none at 7.86 Å) lies 5.9 meV per Fe higher. The list leaves out further states, from +18.1 up."]}}